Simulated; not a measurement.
{"formula": "Na2SnF6", "space_group": "P4_2/mnm", "property": "dielectric response", "method": {"name": "r²SCAN perturbation theory, at 0 K", "program": "dft", "known_error": "In our tests against measurements, in r²SCAN, electronic permittivities of main-group and closed-shell compounds were typically 4% too high (65 crystals), and static ones under 20 were 4% off (85, mostly measured at room temperature)."}, "notes": ["The indices and the reflectance, at normal incidence, hold well below the gap and above the vibrations, and the polarisability is by Clausius and Mossotti's relation. A single permittivity is a mean over directions, and the single index and the reflectance follow from the mean electronic permittivity. The principal indices are listed lowest first, and the birefringence is their spread.", "Tensors have x along a and y in the plane of a and b, and a Born tensor is that of the atom at its site's listed position, with a row for each direction of the field. An element's sites are numbered in the structure's order.", "The listed frequencies are harmonic, at Γ and transverse, with each degenerate set given once. Stability away from Γ wasn't calculated.", "The values leave out spin–orbit coupling.", "The remaining notes are on the crystal's structure and ground state.", "The gap of a halide in r²SCAN is typically 25 to 35% too narrow, by our tests."], "values": {"static_permittivity": 4.41, "electronic_permittivity": 1.9, "ionic_permittivity": 2.51, "refractive_index": 1.38, "principal_refractive_indices": [1.375, 1.375, 1.385], "birefringence": 0.01, "reflectance_below_the_gap": 0.025, "electronic_polarisability_Å3_per_formula_unit": 7.06, "static_permittivity_tensor": [[4.68, 0, 0], [0, 4.68, 0], [0, 0, 3.87]], "electronic_permittivity_tensor": [[1.89, 0, 0], [0, 1.89, 0], [0, 0, 1.92]], "born_charges_e": [{"site": "Na", "mean": 1.08, "tensor": [[1.07, 0.03, 0], [0.03, 1.07, 0], [0, 0, 1.12]]}, {"site": "Sn", "mean": 3.48, "tensor": [[3.47, 0.07, 0], [0.07, 3.47, 0], [0, 0, 3.49]]}, {"site": "F1", "mean": -0.95, "tensor": [[-1.05, -0.34, 0], [-0.34, -1.05, 0], [0, 0, -0.73]]}, {"site": "F2", "mean": -0.94, "tensor": [[-0.87, -0.18, -0.2], [-0.18, -0.87, -0.2], [-0.18, -0.18, -1.07]]}], "infrared_active_frequencies_cm-1": [55, 152, 172, 217, 218, 245, 249, 256, 288, 538, 542, 555], "permittivity_that_each_adds": [0.05, 0.81, 0.14, 0.25, 0.19, 0.0, 0.11, 0.35, 0.25, 0.22, 0.02, 0.1], "other_optical_frequencies_cm-1": [33, 60, 91, 97, 120, 149, 157, 168, 182, 230, 233, 239, 240, 247, 258, 268, 292, 325, 329, 473, 475, 479, 573, 576, 600], "highest_polar_longitudinal_frequency_cm-1": 605}, "structure": {"cell": {"a": 5.043, "c": 10.069}, "sites": [["Na", "4e", 0, 0, 0.3363], ["Sn", "2a", 0, 0, 0], ["F", "4f", 0.2772, 0.2772, 0], ["F", "8j", 0.3135, 0.3135, 0.3549]], "relaxed_in": "r²SCAN", "starting_structure": "a calculated one from the Materials Project"}, "ground_state": {"method": "r²SCAN", "program": "dft", "energy_above_hull_meV_per_atom": 0, "magnetic_order": "none"}, "notes_on_the_results": {"notes": ["Of the 2.51 that the ions add to the mean permittivity, 0.81 comes from the vibration at 152 cm⁻¹ (kinetic energy 63% Na and 35% F), 0.35 from that at 256 cm⁻¹ (55% Na and 43% F) and 0.25 from that at 217 cm⁻¹ (50% F, 34% Sn and 16% Na). The polar vibrations' mean frequency, weighted by what each adds and taken over inverse squares, is 201 cm⁻¹. That leaves out those under 152 cm⁻¹, which together add only 0.05.", "The lowest optical vibration's kinetic energy is 100% F, and the highest one's 75% F and 24% Sn.", "The structure's symmetry forbids piezoelectricity."]}, "run_times": {"this_property": ["r²SCAN DFPT Γ-point phonons, permittivity and Born charges with their ground state (18 atoms, 75 k-points, further k-points of its own for the field's response): 1.8 min on 4 vCPUs (Intel Xeon 6975P-C)."]}}